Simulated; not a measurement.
{"formula": "CaNiRh", "space_group": "Imma", "property": "relaxed structure and formation energy", "method": {"name": "r²SCAN", "program": "dft", "known_error": "On magnetic metals in our tests, it missed measured formation enthalpies by 0.08 eV per atom and volumes by 2% on average. Its competing phases and elements may have used any of our builds. Put on one zero, their energies agreed within 0.13 meV per atom in nine of ten, but about one magnetic run in fifty ended in another state."}, "notes": ["A learned potential took the relaxation's first steps, and DFT finished it. No distortion of lower symmetry was looked for, except any that an order of spins or orbitals brings, so the crystal may be unstable against one.", "The hull is built from a list of measured and predicted phases of these elements, in the same method. Most of those were relaxed by a learned potential and then loosely by DFT, which in a few left the potential's cell as it was.", "In our tests the cohesive energies of 22 transition metals missed by 0.4 eV per atom on average, and a compound carries its elements' errors in proportion.", "The states at the Fermi level are averaged over about 0.1 eV.", "The formation energy is relative to fcc Ca, ferromagnetic fcc Ni and fcc Rh."], "caution": "Some of these results are doubtful; see the notes after them.", "structure": {"cell": {"a": 5.048, "b": 5.333, "c": 7.254}, "sites": [["Ca", "4e", 0, 0.25, 0.6239], ["Ni", "4c", 0.25, 0.25, 0.25], ["Rh", "4a", 0, 0, 0]], "relaxed_in": "r²SCAN", "before_relaxation": {"source": "a calculated one, made by putting other elements into a structure from the Materials Project or the Crystallography Open Database and relaxing it with the learned potential PET-OMat", "space_group": "Imma", "cell": {"a": 5.114, "b": 5.333, "c": 7.335}, "sites": [["Ca", "4e", 0, 0.25, 0.6244], ["Ni", "4c", 0.25, 0.25, 0.25], ["Rh", "4a", 0, 0, 0]]}}, "values": {"formation_energy_eV_per_atom": -0.333, "energy_above_hull_meV_per_atom": 12, "cohesive_energy_eV_per_atom": 4.39, "band_gap_eV": 0.0, "states_at_fermi_level_per_eV_per_atom": 0.6, "unenhanced_sommerfeld_coefficient_mJ_per_K2_per_mol_of_atoms": 1.41, "density_g_per_cm3": 6.86, "volume_Å3_per_atom": 16.27, "magnetic_order": "antiferromagnetic", "kind_of_order_is_decided_in_this_method": false, "net_moment_μB_per_formula_unit": 0.0, "dimensions_of_bonding": 3, "is_polar": false, "nearest_neighbours_Å": {"Ni–Ni": 2.52, "Ni–Rh": 2.58, "Ca–Ni": 2.99}, "neighbours": {"Ca": "6 Ni (2 at 2.99 and 4 at 3.09 Å), 6 Rh (4 at 2.99 and 2 at 3.04 Å) and 4 Ca (2 at 3.12 and 2 at 3.22 Å)", "Ni": "2 Ni at 2.52 Å, 4 Rh at 2.58 Å and 6 Ca (2 at 2.99 and 4 at 3.09 Å) [icosahedron]", "Rh": "4 Ni at 2.58 Å, 2 Rh at 2.67 Å and 6 Ca (4 at 2.99 and 2 at 3.04 Å) [icosahedron]"}, "lowest_mixture_of_other_formulas": [{"formula": "Ca2Ni3Rh", "space_group": "R-3m", "share_of_atoms": 0.5, "formation_energy_eV_per_atom": -0.242, "structure_is_from": "Alexandria"}, {"formula": "Ca2NiRh3", "space_group": "R-3m", "share_of_atoms": 0.5, "formation_energy_eV_per_atom": -0.397, "structure_is_from": "Alexandria"}], "energy_above_that_mixture_meV_per_atom": -13}, "notes_on_the_results": {"notes": ["The crystal lies 12 meV per atom above another structure of this formula, one from our own calculations in space group P4_122. That structure has a formation energy of −0.345 eV per atom and 16.2 Å³ per atom, and is listed with 12 atoms in its primitive cell. On its own mesh of k-points, that structure's gap is zero in r²SCAN.", "The relaxed crystal is itself among the listed phases, one from OQMD.", "The magnetic order is undecided, since the lowest states are too close to rank with confidence. Only some starts reach its moments, and DFT often gives such a metal moments that the real one lacks, so this one's may not be real."]}, "run_times": {"relaxation_and_ground_state": ["The learned potential PET-OMat, first guess at the structure, which DFT may not use (6 atoms): 8 s on 4 vCPUs (AMD EPYC).", "r²SCAN single point, 12 runs: from 5 s (6 atoms, 7×7×7 k-mesh, light settings) to 39 s (12 atoms, 192 k-points, spin-polarised, light settings) on 4 vCPUs, summing to 3.4 min.", "r²SCAN single point, 3 runs (spin-polarised): from 15 s (6 atoms, 10×10×10 k-mesh) to 28 s (12 atoms, 500 k-points) on 16 vCPUs, summing to 60 s.", "r²SCAN relaxation (6 atoms, 384 k-points, spin-polarised, 5 steps): 25 s on 4 vCPUs (Intel Xeon 6975P-C).", "r²SCAN relaxation, 2 runs (4 steps): 7 s (6 atoms, 10×10×10 k-mesh) and 2.0 min (12 atoms, 500 k-points, spin-polarised) on 16 vCPUs.", "r²SCAN single point with band energies (12 atoms, 500 k-points, bands at 339 k-points, spin-polarised): 43 s on 16 vCPUs (AMD EPYC).", "Together these used 77 vCPU-minutes."]}}